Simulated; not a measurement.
{"formula": "Sc2IrO6", "space_group": "P4_2/mnm", "property": "relaxed structure and formation energy", "method": {"name": "r²SCAN", "program": "dft", "known_error": "On oxides and halides in our tests, it missed measured formation enthalpies by 0.07 eV per atom and volumes by 1% on average. Its competing phases and elements may have used any of our builds. Put on one zero, their energies agreed within 0.13 meV per atom in nine of ten, but about one magnetic run in fifty ended in another state."}, "notes": ["A learned potential took the relaxation's first steps, and DFT finished it. No distortion of lower symmetry was looked for, except any that an order of spins or orbitals brings, so the crystal may be unstable against one.", "The values with spin–orbit coupling rest on a further run, with no atom moved and the spins started along c. All the others leave it out.", "The hull is built from a list of measured and predicted phases of these elements, in the same method. Most of those were relaxed by a learned potential and then loosely by DFT, which in a few left the potential's cell as it was.", "In our tests the cohesive energies of 22 transition metals missed by 0.4 eV per atom on average, and a compound carries its elements' errors in proportion.", "A label such as O1 counts that element's sites, in the structure's order.", "The formation energy is relative to hcp Sc (ferromagnetic in r²SCAN, unlike the real metal; the moments lower that metal by about 40 meV per Sc atom), fcc Ir and O₂ molecules.", "Our list of phases has no other structure of this formula, so none was compared.", "Its gap is called direct or indirect in the zone of the magnetic cell, which is twice as large as the crystal's primitive cell and folds its bands.", "Its band edges weren't searched for again with spin–orbit coupling, so its gap with that may be too wide. Its two gaps alone don't show whether spin–orbit coupling has inverted the bands.", "The magnetic orders were compared without spin–orbit coupling, which is strong on Ir, and can change which is lowest.", "r²SCAN can choose the wrong magnetic order, or give one to a crystal that really has none."], "caution": "Some of these results are doubtful; see the notes after them.", "values": {"formation_energy_eV_per_atom": -2.415, "energy_above_hull_meV_per_atom": 47, "cohesive_energy_eV_per_atom": 6.0, "band_gap_eV": 0.34, "gap_is_direct": false, "least_direct_gap_eV": 0.4, "density_g_per_cm3": 5.98, "volume_Å3_per_atom": 11.67, "magnetic_order": "antiferromagnetic", "kind_of_order_is_decided_in_this_method": true, "net_moment_μB_per_formula_unit": 0.0, "formation_energy_with_spin_orbit_eV_per_atom": -2.425, "band_gap_with_spin_orbit_eV": 0.26, "dimensions_of_bonding": 3, "is_polar": false, "nearest_neighbours_Å": {"Ir–O": 1.92, "Sc–O": 2.08}, "neighbours": {"Sc": "6 O (2 at 2.08 and 4 at 2.11 Å) [ScO₆ octahedron, angles 74 to 101°]", "Ir": "6 O (4 at 1.92 and 2 at 1.94 Å) [IrO₆ octahedron, angles 83 to 97°]", "O1": "1 Ir at 1.94 Å and 2 Sc at 2.11 Å", "O2": "1 Ir at 1.92 Å and 2 Sc at 2.08 and 2.11 Å"}, "shortest_distances_of_other_pairs_Å": {"Sc–Ir": 3.12, "Sc–Sc": 3.12}, "lowest_mixture_of_other_formulas": [{"formula": "Sc2O3", "space_group": "Ia-3", "share_of_atoms": 0.556, "formation_energy_eV_per_atom": -3.857, "structure_is_from": "the Materials Project"}, {"formula": "IrO2", "space_group": "P4_2/mnm", "share_of_atoms": 0.333, "formation_energy_eV_per_atom": -0.949, "structure_is_from": "the Materials Project"}, {"formula": "O2", "space_group": "C2/m", "share_of_atoms": 0.111, "formation_energy_eV_per_atom": -0.028, "structure_is_from": "the Materials Project"}], "energy_above_that_mixture_meV_per_atom": 47}, "structure": {"cell": {"a": 4.741, "c": 9.351}, "sites": [["Sc", "4e", 0, 0, 0.3332], ["Ir", "2a", 0, 0, 0], ["O", "4f", 0.2887, 0.2887, 0], ["O", "8j", 0.3097, 0.3097, 0.3467]], "relaxed_in": "r²SCAN", "before_relaxation": {"source": "a calculated one from the Alexandria database", "space_group": "P4_2/mnm", "cell": {"a": 4.777, "c": 9.472}, "sites": [["Sc", "4e", 0, 0, 0.3297], ["Ir", "2a", 0, 0, 0], ["O", "4f", 0.2851, 0.2851, 0], ["O", "8j", 0.3065, 0.3065, 0.3454]]}}, "notes_on_the_results": {"notes": ["Through its 6 O, Sc shares edges with 1 Sc and 1 Ir, and corners with 4 Sc (Sc–O–Sc 124°) and 4 Ir. Through its 6 O, Ir shares edges with 2 Sc, and corners with 8 Sc.", "Without a U, the gap in r²SCAN of a compound with moments on an open d shell can be several times too narrow."]}, "run_times": {"relaxation_and_ground_state": ["The learned potential PET-MAD, first guess at the structure, which DFT may not use (18 atoms): 13 s on 4 vCPUs (Intel Xeon).", "r²SCAN single point, 5 runs (spin-polarised): from 6 s (18 atoms, 75 k-points) to 23 s (36 atoms, 54 k-points, light settings) on 16 vCPUs (AMD EPYC), summing to 80 s.", "r²SCAN single point, 6 runs (18 atoms): from 8 s (100 k-points, light settings) to 23 s (192 k-points, spin-polarised) on 4 vCPUs, summing to 1.7 min.", "r²SCAN relaxation (18 atoms, 192 k-points, spin-polarised, 7 steps): 4 s on one H100 GPU.", "r²SCAN relaxation (36 atoms, 75 k-points, spin-polarised, 5 steps): 16 s on 16 vCPUs (AMD EPYC).", "r²SCAN single point with band energies, 4 runs (36 atoms, spin-polarised): from 14 s (36 k-points, bands at 11 k-points) to 38 s (96 k-points, bands at 90 k-points) on 16 vCPUs (AMD EPYC), summing to 94 s.", "r²SCAN+SOC single point with band energies (36 atoms, 36 k-points, bands at 11 k-points): 3.5 min on 16 vCPUs (AMD EPYC).", "Together these used 1.9 vCPU-hours and 4 s of an H100."]}}